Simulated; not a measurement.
{"formula": "CoBr2", "space_group": "P-3m1", "property": "the elastic constants, and the bulk, shear and Young's moduli", "method": {"name": "small strains, starting from the crystal as relaxed in r²SCAN+rVV10", "program": "our DFT code", "run_in": "r²SCAN+rVV10", "as_run": ["Our DFT code strained the relaxed crystal, in r²SCAN+rVV10."], "by_quantity": ["bulk modulus: r²SCAN+rVV10, Hill's mean"], "in_general": "The cell is strained slightly along each independent direction, its atoms are relaxed, and the elastic constants are read from the stresses, in the ground state's own method and magnetic order. The moduli are Hill's means for a dense polycrystal at 0 K. They say how a perfect crystal gives at first, and nothing of when it yields or breaks. Our DFT code, VASP or ABINIT gives the forces and stresses, and our own scripts fit the constants to them. Outside our DFT code they also relax the atoms, and they correct VASP's stress for its cutoff."}, "notes": ["Our DFT code strained the relaxed crystal, in r²SCAN+rVV10."], "caution": "Some of these results are doubtful; see the notes after them.", "values": {"bulk_modulus_in_GPa": 26, "shear_modulus_in_GPa": 14, "Young's_modulus_in_GPa": 35}, "structure": {"cell": {"a": 3.719, "c": 6.061}, "sites": [["Co", "1a", 0, 0, 0], ["Br", "2d", "1/3", "2/3", 0.2353]], "relaxed_in": "r²SCAN+rVV10", "starting_structure": "a calculated one from the Materials Project"}, "notes_on_the_results": {"notes": ["Elastic constants in GPa (atoms relaxed under strains of about 1%, x along a and y in the plane of a and b): C₁₁ = 73.6, C₁₂ = 27.4, C₁₃ = 9.7, C₃₃ = 28.2, C₄₄ = 7.0, C₁₄ = −1.9.", "A polycrystal, by Hill's mean: bulk modulus 26.1 GPa, shear modulus 13.6 GPa, Young's modulus 34.7 GPa, Poisson's ratio 0.28. The crystal is so anisotropic that the mean is only a rough guide, since Reuss's and Voigt's bounds put the shear modulus between 11.1 and 16.0 GPa."]}, "run_times": {"this_calculation": ["Our DFT code, r²SCAN+rVV10 relaxation in a fixed cell for the elastic constants, 5 runs (6 atoms, 144 k-points, spin-polarised): from 31 s (1 step) to 4.0 min (4 steps) on 16 vCPUs (Intel Xeon), summing to 9.5 min."]}}